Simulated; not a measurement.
{"formula": "Na2EuIO6", "space_group": "P2_1/c", "property": "orbital make-up of the electronic states", "method": {"name": "r²SCAN, with Löwdin's projections of the states", "program": "our DFT code", "known_error": "In our tests on 61 crystals, our DFT code and VASP agreed within 0.05 eV on a centre and 1 point on a share nine times in ten, but another choice of orbitals often changes a share by 10 to 60% of itself, and typically moves a centre by 0.1 eV, or by 0.3 for an early metal's d and 0.7 for a metal's p."}, "notes": ["Our DFT code projects the states on free atoms' orbitals, made orthogonal by Löwdin's method, and our own script averages over energy, so counts and shares are approximate.", "A shell's centre is the mean energy of the middle 80% of its filled states, over all its element's atoms, and its marks are the means around their 10% and 90% points. Its count includes its share of the bonds, so a formally empty shell has one too.", "What a shell has below the lowest energy that is counted, as in the 2s bands of N, O and F, is left out, so its count can be short.", "Energies are from the valence-band top, and states are counted down to −12 eV. A shell may have gaps between its marks, so its centre is a mean and needn't be a level. Weight in a distant band can pull a mark far out, and the centre too.", "The shares of the highest filled and the lowest empty state are means over any states that are degenerate with them. Those within 0.3 eV can differ, since a flatter band nearby can outweigh that state.", "The rest of the states lies in shells that aren't named, such as most elements' outer s, or in no orbital, as between the atoms. Most metals' empty p shells aren't projected on, so their neighbours' counts and shares take in part of that weight.", "The d shell of Eu is wide enough to take in part of the neighbours' states, so its weight in the filled states can be too high.", "These states are calculated without spin–orbit coupling, which would split Eu 4f and I 5p.", "The remaining notes are on the crystal's structure and ground state.", "r²SCAN puts Eu's filled 4f levels too high, which narrows the gap of a compound of divalent Eu or closes it, and its volume can be 5% too small. It also binds trivalent Eu too weakly, by about 0.6 eV for each Eu atom beyond its usual error, in our test against measurement.", "Beside the open 4f shell of trivalent Ce, Eu or Yb, the gap in r²SCAN usually opens at the 4f levels, and was 4 to 8 times too narrow in our tests on five oxides.", "r²SCAN can choose the wrong magnetic order, or give one to a crystal that really has none."], "caution": "The crystal's structure or ground state is in some doubt; see the notes after the results.", "structure": {"cell": {"a": 5.62, "b": 5.733, "c": 9.795, "beta": 124.88}, "sites": [["Na", "4e", 0.2572, 0.0402, 0.7471], ["Eu", "2a", 0, 0, 0], ["I", "2d", 0.5, 0, 0.5], ["O", "4e", 0.181, 0.0395, 0.278], ["O", "4e", 0.273, 0.6822, 0.0438], ["O", "4e", 0.3865, 0.2312, 0.0592]], "relaxed_in": "r²SCAN", "starting_structure": "a guess, made by putting other elements into another crystal's structure, and relaxing or resizing it with learned potentials"}, "values": {"filled_shells": {"Eu 5d": {"electrons_per_atom": 1.2, "centre_eV": -3.25, "lower_mark_eV": -7.0, "upper_mark_eV": -1.3}, "Eu 4f": {"electrons_per_atom": 6.2, "centre_eV": -1.03, "lower_mark_eV": -2.0, "upper_mark_eV": -0.3}, "I 5p": {"electrons_per_atom": 1.4, "centre_eV": -6.18, "lower_mark_eV": -6.5, "upper_mark_eV": -5.8}, "O 2p": {"electrons_per_atom": 5.0, "centre_eV": -2.36, "lower_mark_eV": -5.6, "upper_mark_eV": -0.7}}, "shares_within_0.3_eV_of_the_valence_band_top_percent": {"Eu 4f": 51, "O 2p": 47, "the rest": 2}, "shares_within_0.3_eV_of_the_conduction_band_bottom_percent": {"Eu 4f": 84, "O 2p": 13, "the rest": 2}, "shares_of_the_highest_filled_state_percent": {"O 2p": 56, "Eu 4f": 42, "the rest": 2}, "shares_of_the_lowest_empty_state_percent": {"Eu 4f": 90, "O 2p": 8, "the rest": 2}, "other_spins_edge_below_the_valence_band_top_eV": 0.43, "other_spins_edge_above_the_conduction_band_bottom_eV": 2.65, "top_and_bottom_have_opposite_spins": false}, "ground_state": {"method": "r²SCAN", "program": "our DFT code", "energy_above_hull_meV_per_atom": 0, "magnetic_order": "ferromagnetic"}, "notes_on_the_results": {"notes": ["The remaining notes are on the crystal's structure and ground state.", "Its Eu has a moment of about 6 μB, which marks it as trivalent, or nearly so. The real trivalent ion has no moment in its ground state, since its orbital moment, which is left out here, cancels its spin. r²SCAN also puts its one empty majority-spin 4f level at or just above the Fermi level, which closes any real gap or makes it far too narrow."]}, "run_times": {"this_property": ["Our DFT code, r²SCAN single point with density of states (20 atoms, 100 k-points, 700-point k-mesh for the density of states, spin-polarised): 3.3 min on 16 vCPUs (Intel Xeon)."]}}